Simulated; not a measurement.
{"formula": "Cs2Na3TlO4", "space_group": "P2_1/c", "property": "elastic stiffness", "method": {"name": "r²SCAN, from the stresses under strains of about 1% with the atoms relaxed, at 0 K", "program": "dft", "known_error": "In our tests of r²SCAN on semiconductors and insulators without moments, the bulk modulus was typically 6% from the measured one (167 crystals), and the shear modulus 4%, mostly too high (57)."}, "notes": ["The constants are the independent ones, in Voigt's notation, with x along a and y in the plane of a and b.", "The first three moduli are a polycrystal's, as Hill's means of Reuss's and Voigt's bounds, and they give the sound speeds and the Debye temperature. The hydrostatic bulk modulus is a single crystal's, in the limit of zero pressure. The minimum conductivity is Cahill's estimate of what vibrations alone would carry in the same solid fully disordered, at high temperature, and isn't the crystal's.", "An elastically stable crystal can still have unstable vibrations.", "The values leave out spin–orbit coupling.", "The remaining notes are on the crystal's structure and ground state.", "The gap in r²SCAN is typically 20 to 30% too narrow, by our tests."], "values": {"bulk_modulus_GPa": 39.9, "shear_modulus_GPa": 16.5, "young_modulus_GPa": 43.5, "poisson_ratio": 0.32, "elastically_stable": true, "elastic_constants_GPa": {"C11": 64.9, "C12": 29.3, "C13": 26.7, "C22": 51.9, "C23": 31.5, "C33": 69.0, "C44": 17.8, "C55": 15.5, "C66": 19.4, "C15": -0.2, "C25": 1.6, "C35": -5.6, "C46": 3.6}, "density_g_per_cm3": 5.23, "hydrostatic_bulk_modulus_GPa": 39.6, "bulk_modulus_bounds_GPa": [39.6, 40.1], "shear_modulus_bounds_GPa": [15.9, 17.1], "universal_anisotropy_index": 0.38, "bulk_over_shear_modulus": 2.42, "young_moduli_along_x_y_z_GPa": [46.8, 31.3, 45.6], "linear_compressibilities_along_x_y_z_per_TPa": [7.81, 10.8, 6.67], "longitudinal_sound_speed_km_per_s": 3.44, "transverse_sound_speed_km_per_s": 1.78, "mean_sound_speed_km_per_s": 1.99, "debye_temperature_K": 221, "minimum_lattice_thermal_conductivity_W_per_m_K": 0.54}, "structure": {"cell": {"a": 6.409, "b": 10.152, "c": 12.618, "beta": 111.15}, "sites": [["Cs", "4e", 0.216, 0.23, 0.1085], ["Cs", "4e", 0.2182, 0.002, 0.8641], ["Na", "4e", 0.1143, 0.7436, 0.198], ["Na", "4e", 0.1373, 0.0073, 0.4315], ["Na", "4e", 0.4089, 0.5254, 0.7945], ["Tl", "4e", 0.4022, 0.7199, 0.0631], ["O", "4e", 0.2357, 0.5586, 0.123], ["O", "4e", 0.2479, 0.1772, 0.3456], ["O", "4e", 0.2753, 0.5985, 0.6085], ["O", "4e", 0.2744, 0.6902, 0.8805]], "relaxed_in": "r²SCAN", "starting_structure": "a calculated one from the Materials Project"}, "ground_state": {"method": "r²SCAN", "program": "dft", "energy_above_hull_meV_per_atom": 0, "magnetic_order": "none"}, "run_times": {"this_property": ["r²SCAN relaxation in a fixed cell for the elastic constants, 9 runs (40 atoms, 30 k-points): from 24 s to 89 s (both of those: 5 steps) on 16 vCPUs, summing to 9.3 min."]}}